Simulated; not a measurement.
{"material": "amorphous Hf₀.₉Lu₀.₁O₁.₉₅ on Si", "family": "amorphous insulators on silicon, germanium and other cubic channels", "design": {"channel": "Si", "host": "Hf", "guest": "Lu", "share": 0.1, "nitrogen": 0}, "what": "one cell of amorphous Hf₀.₉Lu₀.₁O₁.₉₅", "formula": "Hf32Lu4O70", "method": "Quenched from the melt with the learned potential PET-MAD, which also gave the vibrations, and relaxed with its cell in r²SCAN (our DFT code). The gap with vibrations is from one snapshot, so its difference from the gap at rest is noisy. A gap is at Γ. It passes over one filled level for every 20 anions, and up to as many empty ones that are spread over fewer than ten atoms. The optical permittivity is from r²SCAN in VASP.", "check_against_measurements": {"summary": "This method failed its check, against internal photoemission from one group on 12 channels and photoemission from seven groups on silicon. Between channels, a change in the insulator's conduction edge over the channel's valence edge was 0.68 eV off (root mean square), where 0.5 was allowed and predicting no change gives 0.70. A change of insulator was 0.69 eV off for electrons, against 0.64, and 0.87 for holes, against 0.92. Without silica, both were about twice as far off as predicting no change. Against internal photoemission, the conduction edges of insulators other than silica lay 0.5 eV too low on silicon, on average, and 0.5 eV too high on germanium. Barriers for holes were 0.7 eV too high on average, and Al₂O₃'s and HfO₂'s on silicon 0.9 to 2.3 eV too high. Nine of the alloy channels weren't compared, SiGe among them. The channel's gap, which the barrier for electrons subtracts, is unchecked, as are the density, the permittivity and the bonds.", "properties": {}}, "caveats": ["By our own rule, a cell is partly crystallised if its cations' strongest Bragg peak is over half a perfect crystal's. Glassy ones have 0.15 to 0.4 of it, and some lie between.", "The hybrid's gaps of these glasses can miss those of real films by about 2 eV either way. Silica's is 9.9 eV against a measured 8.9 (Afanas'ev and Stesmans, 2000)."], "quench_ps": 14.4, "partly_crystallised": false, "density_g_cm3": 9.012, "optical_permittivity_zz": 4.048, "gap_ev": {"r2scan": 4.594, "hse06": 5.709, "dielectric_dependent_pbe0": 6.44, "dielectric_dependent_pbe0_with_vibrations": 6.134}, "cations": {"Hf": {"anions_around": 6.469, "median_bond_angstrom": 2.112}, "Lu": {"anions_around": 6.5, "median_bond_angstrom": 2.243}}, "largest_force_left_ev_angstrom": 0.06, "structure_from_learned_potential": {"lattice_angstrom": [[11.159, 0.0, 0.0], [0.0, 11.159, 0.0], [0.0, 0.0, 11.159]], "sites_fractional": [["O", 0.2498, 0.7154, 0.6784], ["O", 0.0272, 0.8127, 0.2074], ["O", 0.0978, 0.0532, 0.6224], ["O", 0.5132, 0.6533, 0.6836], ["O", 0.7999, 0.8124, 0.8595], ["O", 0.6629, 0.3861, 0.9717], ["Hf", 0.3627, 0.5692, 0.7583], ["Hf", 0.3518, 0.7244, 0.5301], ["Hf", 0.8571, 0.5036, 0.895], ["Hf", 0.1066, 0.3835, 0.721], ["Hf", 0.1943, 0.6032, 0.9875], ["Hf", 0.9304, 0.4148, 0.4781], ["Hf", 0.7668, 0.2688, 0.0639], ["O", 0.0235, 0.518, 0.5923], ["O", 0.1572, 0.8096, 0.9142], ["O", 0.32, 0.0289, 0.804], ["Hf", 0.4331, 0.9979, 0.4625], ["O", 0.5222, 0.3406, 0.4269], ["O", 0.5966, 0.611, 0.4438], ["Hf", 0.1369, 0.8902, 0.0821], ["O", 0.2665, 0.0795, 0.4228], ["O", 0.4636, 0.0862, 0.291], ["Lu", 0.5278, 0.5242, 0.0354], ["Hf", 0.9217, 0.6761, 0.5891], ["O", 0.9937, 0.2782, 0.6121], ["O", 0.2717, 0.923, 0.2137], ["O", 0.6784, 0.1925, 0.359], ["O", 0.7184, 0.9276, 0.0767], ["O", 0.742, 0.7535, 0.3009], ["Lu", 0.2746, 0.1158, 0.221], ["Lu", 0.1197, 0.6409, 0.2917], ["Hf", 0.6611, 0.531, 0.6029], ["O", 0.2226, 0.3168, 0.5615], ["Hf", 0.7023, 0.5481, 0.2934], ["O", 0.4807, 0.1911, 0.849], ["O", 0.5824, 0.4282, 0.2082], ["O", 0.8193, 0.127, 0.549], ["O", 0.8922, 0.0438, 0.7603], ["Hf", 0.3771, 0.7786, 0.2385], ["O", 0.7144, 0.485, 0.7769], ["O", 0.8242, 0.4182, 0.3052], ["O", 0.9983, 0.8215, 0.6844], ["O", 0.9133, 0.621, 0.7687], ["Hf", 0.5802, 0.3392, 0.8128], ["O", 0.5909, 0.8909, 0.6251], ["O", 0.2328, 0.7194, 0.1275], ["O", 0.0037, 0.7221, 0.4278], ["Hf", 0.6517, 0.7991, 0.4802], ["O", 0.1188, 0.4974, 0.1322], ["O", 0.8105, 0.9934, 0.271], ["Hf", 0.6303, 0.0126, 0.2298], ["O", 0.8833, 0.2125, 0.1909], ["O", 0.6177, 0.9646, 0.4062], ["Hf", 0.1311, 0.1677, 0.5], ["O", 0.8154, 0.5668, 0.4826], ["O", 0.7655, 0.3656, 0.5606], ["O", 0.3345, 0.5001, 0.0527], ["O", 0.5413, 0.3878, 0.6386], ["O", 0.3795, 0.2536, 0.1064], ["O", 0.0394, 0.4774, 0.3463], ["Hf", 0.9903, 0.3695, 0.2063], ["O", 0.3409, 0.5429, 0.5705], ["O", 0.4557, 0.4563, 0.8603], ["O", 0.1926, 0.5135, 0.818], ["O", 0.7317, 0.6, 0.1228], ["O", 0.8127, 0.1745, 0.9243], ["Hf", 0.6285, 0.7861, 0.7796], ["Hf", 0.5011, 0.0351, 0.7516], ["Hf", 0.9412, 0.9746, 0.5998], ["Hf", 0.9065, 0.8478, 0.3329], ["O", 0.4646, 0.8123, 0.4096], ["O", 0.0007, 0.2539, 0.3888], ["Hf", 0.806, 0.9862, 0.9287], ["Lu", 0.2952, 0.1739, 0.9256], ["O", 0.2916, 0.5042, 0.326], ["Hf", 0.6348, 0.241, 0.5357], ["O", 0.5047, 0.6607, 0.1761], ["Hf", 0.2694, 0.3951, 0.181], ["O", 0.0041, 0.6253, 0.9682], ["O", 0.892, 0.4054, 0.0529], ["O", 0.9683, 0.9152, 0.9851], ["Hf", 0.8569, 0.2157, 0.7256], ["O", 0.3505, 0.9003, 0.597], ["O", 0.4652, 0.862, 0.818], ["Hf", 0.858, 0.1395, 0.3605], ["O", 0.6499, 0.9786, 0.8363], ["O", 0.6283, 0.1715, 0.133], ["O", 0.6786, 0.2099, 0.7188], ["O", 0.1752, 0.2658, 0.823], ["O", 0.4971, 0.1186, 0.5805], ["O", 0.9372, 0.3701, 0.8105], ["O", 0.3402, 0.6833, 0.8919], ["Hf", 0.9762, 0.7704, 0.8618], ["O", 0.1961, 0.0558, 0.0457], ["O", 0.6011, 0.6947, 0.9439], ["O", 0.1392, 0.2676, 0.1842], ["Hf", 0.6467, 0.7597, 0.1036], ["Hf", 0.3523, 0.4018, 0.4621], ["Hf", 0.2935, 0.8479, 0.7897], ["O", 0.5196, 0.8815, 0.1747], ["O", 0.987, 0.0099, 0.416], ["O", 0.2601, 0.7318, 0.3813], ["O", 0.8313, 0.8507, 0.5079], ["O", 0.7301, 0.7011, 0.6404], ["O", 0.3376, 0.2845, 0.3191], ["Hf", 0.5179, 0.265, 0.2559]]}, "structure_after_r2scan": {"lattice_angstrom": [[11.015, 0.163, -0.257], [0.163, 11.328, 0.217], [-0.257, 0.217, 11.134]], "sites_fractional": [["O", 0.2573, 0.7261, 0.67], ["O", 0.0278, 0.8248, 0.2102], ["O", 0.1018, 0.0549, 0.6273], ["O", 0.5106, 0.6497, 0.6848], ["O", 0.8006, 0.8174, 0.8453], ["O", 0.6404, 0.368, 0.9643], ["Hf", 0.3477, 0.5704, 0.7548], ["Hf", 0.3741, 0.728, 0.5353], ["Hf", 0.8649, 0.5057, 0.8854], ["Hf", 0.1094, 0.3872, 0.7207], ["Hf", 0.192, 0.604, 0.9922], ["Hf", 0.9267, 0.4144, 0.4791], ["Hf", 0.7614, 0.2624, 0.0579], ["O", 0.0264, 0.5181, 0.5874], ["O", 0.1583, 0.8034, 0.9156], ["O", 0.3153, 0.017, 0.8149], ["Hf", 0.4406, 0.0034, 0.4592], ["O", 0.5498, 0.3698, 0.41], ["O", 0.5813, 0.6204, 0.4456], ["Hf", 0.1336, 0.8901, 0.0809], ["O", 0.2653, 0.0851, 0.4214], ["O", 0.4631, 0.0795, 0.2817], ["Lu", 0.5185, 0.523, 0.0196], ["Hf", 0.9238, 0.6774, 0.5812], ["O", 0.001, 0.2809, 0.6168], ["O", 0.2712, 0.92, 0.2165], ["O", 0.6717, 0.1898, 0.3625], ["O", 0.718, 0.9149, 0.0703], ["O", 0.7321, 0.8068, 0.2963], ["Lu", 0.2689, 0.1135, 0.2222], ["Lu", 0.1209, 0.6409, 0.2969], ["Hf", 0.6599, 0.5326, 0.6059], ["O", 0.2353, 0.317, 0.5652], ["Hf", 0.6716, 0.5118, 0.3101], ["O", 0.4713, 0.1818, 0.8322], ["O", 0.5776, 0.4137, 0.1835], ["O", 0.8208, 0.1413, 0.5496], ["O", 0.8937, 0.0442, 0.7602], ["Hf", 0.3796, 0.7759, 0.2402], ["O", 0.7107, 0.4896, 0.7814], ["O", 0.8086, 0.3878, 0.3246], ["O", 0.0053, 0.8203, 0.6809], ["O", 0.9217, 0.622, 0.761], ["Hf", 0.5639, 0.3266, 0.8058], ["O", 0.589, 0.8827, 0.6201], ["O", 0.2305, 0.7173, 0.1307], ["O", 0.0059, 0.7256, 0.4256], ["Hf", 0.6587, 0.8033, 0.474], ["O", 0.1162, 0.4985, 0.1342], ["O", 0.8173, 0.0154, 0.2592], ["Hf", 0.6334, 0.9968, 0.2285], ["O", 0.8892, 0.2222, 0.1889], ["O", 0.624, 0.9731, 0.4112], ["Hf", 0.1393, 0.1742, 0.508], ["O", 0.8066, 0.5681, 0.4778], ["O", 0.7686, 0.3724, 0.5749], ["O", 0.3307, 0.4932, 0.0545], ["O", 0.5305, 0.3863, 0.6257], ["O", 0.3698, 0.246, 0.1086], ["O", 0.0152, 0.4895, 0.3397], ["Hf", 0.9848, 0.3778, 0.2061], ["O", 0.3378, 0.5467, 0.5686], ["O", 0.4414, 0.4477, 0.8504], ["O", 0.1827, 0.5217, 0.8181], ["O", 0.7435, 0.6039, 0.1845], ["O", 0.8172, 0.1673, 0.9285], ["Hf", 0.6299, 0.7778, 0.7768], ["Hf", 0.4863, 0.0229, 0.7402], ["Hf", 0.9449, 0.9792, 0.6033], ["Hf", 0.9101, 0.8662, 0.3331], ["O", 0.4661, 0.8261, 0.4073], ["O", 0.0065, 0.2595, 0.3945], ["Hf", 0.7988, 0.9827, 0.9259], ["Lu", 0.2996, 0.1632, 0.9307], ["O", 0.2822, 0.495, 0.3326], ["Hf", 0.6433, 0.2451, 0.5359], ["O", 0.503, 0.6515, 0.1734], ["Hf", 0.2696, 0.3908, 0.1872], ["O", 0.9998, 0.627, 0.9683], ["O", 0.8741, 0.4123, 0.0505], ["O", 0.9676, 0.9102, 0.9783], ["Hf", 0.8644, 0.2182, 0.7298], ["O", 0.3611, 0.9141, 0.6017], ["O", 0.4685, 0.8495, 0.8196], ["Hf", 0.8566, 0.1541, 0.3562], ["O", 0.6431, 0.9812, 0.8258], ["O", 0.6321, 0.1614, 0.1325], ["O", 0.6857, 0.22, 0.7224], ["O", 0.1865, 0.2698, 0.8258], ["O", 0.5047, 0.1252, 0.5742], ["O", 0.9453, 0.3703, 0.8122], ["O", 0.3452, 0.6747, 0.8957], ["Hf", 0.9763, 0.7714, 0.8555], ["O", 0.1871, 0.0559, 0.0465], ["O", 0.6277, 0.6793, 0.9518], ["O", 0.1366, 0.2734, 0.1951], ["Hf", 0.6505, 0.7491, 0.1183], ["Hf", 0.3675, 0.4035, 0.4719], ["Hf", 0.2924, 0.8426, 0.7945], ["O", 0.5174, 0.8734, 0.1684], ["O", 0.9824, 0.0168, 0.4204], ["O", 0.2754, 0.7194, 0.3836], ["O", 0.8375, 0.8531, 0.5088], ["O", 0.7303, 0.6982, 0.6347], ["O", 0.3561, 0.2841, 0.3293], ["Hf", 0.5225, 0.2565, 0.2526]]}, "run_times": ["r²SCAN and HSE06 on the channel's crystal in our DFT code (8 atoms): 26 s on 16 vCPUs (Intel Xeon).", "melt, quench and vibrations of the glass with PET-MAD, 6 runs (106 atoms): 2,102 to 2,278 s each on 4 vCPUs (AMD EPYC).", "r²SCAN relaxation of the glass in our DFT code, 6 runs (106 atoms): 373 to 878 s each on 16 vCPUs (AMD EPYC, Intel Xeon).", "levels of the glass in our DFT code, once with HSE06 and twice with dielectric-dependent PBE0, 6 runs (106 atoms): 499 to 894 s each on 16 vCPUs (AMD EPYC, Intel Xeon).", "melt and quench of the insulator on the channel with PET-MAD, 10 runs (216 atoms): 891 to 3,690 s each on 16 vCPUs (AMD EPYC).", "r²SCAN relaxation of the stack in our DFT code, 10 runs (216 atoms): 220 to 406 s each on 16 vCPUs (Intel Xeon)."]}